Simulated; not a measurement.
{"formula": "Ga2Al4O8(O2)", "space_group": "Pnnm", "property": "spin–orbit splittings at the band edges", "method": {"name": "r²SCAN with spin–orbit coupling", "program": "dft", "known_error": "In our tests on 11 semiconductors with no atom heavier than tellurium, r²SCAN's split-off energies were typically 5% under the measured ones (in Carrier and Wei, arXiv:cond-mat/0403409), while its gaps are usually too narrow, and its spin splittings have had only one test against measurement (Sakano et al., arXiv:1205.3005)."}, "notes": ["The bands, and so the gap, were made self-consistent with spin–orbit coupling, with no atom moved.", "The crystal has an inversion, which with time reversal keeps every level twofold, so no band's spins are split.", "Coordinates of k are in the reciprocal axes of the conventional cell.", "The remaining notes are on the crystal's structure and ground state.", "The gap in r²SCAN is typically 20 to 30% too narrow, by our tests."], "values": {"r²SCAN_gap_without_the_coupling_eV": 4.29, "r²SCAN_gap_with_the_coupling_eV": 4.29, "valence_top_at": "Γ", "conduction_bottom_at": "near k = (0, 0.33, 0)", "valence_spin_splitting_meV": 0, "valence_spin_splitting_coefficient_α_eV_Å": 0, "conduction_spin_splitting_meV": 0, "conduction_spin_splitting_coefficient_α_eV_Å": 0}, "structure": {"cell": {"a": 7.838, "b": 8.345, "c": 5.875}, "sites": [["Ga", "4g", 0.1984, 0.2794, 0], ["Al", "4e", 0, 0, 0.2493], ["Al", "4g", 0.2073, 0.7004, 0], ["O", "4g", 0.006, 0.5869, 0], ["O", "4g", 0.1019, 0.8844, 0], ["O", "4g", 0.3821, 0.4057, 0], ["O", "8h", 0.1757, 0.1609, 0.2556]], "relaxed_in": "r²SCAN", "starting_structure": "a calculated one from the Alexandria database"}, "ground_state": {"method": "r²SCAN", "program": "dft", "energy_above_hull_meV_per_atom": 111, "magnetic_order": "none"}, "notes_on_the_results": {"notes": ["Without the coupling, neither edge is a threefold level that lies clear of the other bands, so no split-off energy is given."]}, "run_times": {"this_property": ["r²SCAN+SOC single point with band energies (32 atoms, 24 k-points, with a search for the band edges over many further k-points): 18 s on 16 vCPUs (AMD EPYC)."]}}